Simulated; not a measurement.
{"series": "Wet etching by water, with 3 further water molecules: Si–CH₃, with OH or F on the centre", "what_changes": "the number of F groups on the centre", "about": "These values are gathered from the members' own records, and the series may have further members that aren't given here. A pair of members is compared in the methods that have both. The methods disagree on it if two put it in opposite orders, each by more than any stated margin, and it's otherwise too close to tell if one is within that margin. Signs are counted likewise. A percentage is null where the mean size is within the margin. Agreement between methods doesn't show that they're right.", "quantities": [{"quantity": "the free-energy barrier at 25 °C, in kJ/mol, as the largest rise from the separate reactants, their complex or an intermediate", "methods_and_checks": ["Each cluster is a free molecule, whose name gives the bond that breaks after a dash, or as atoms 1 and 2 of its SMILES, and one step's rate isn't a film's etch rate. The functionals' values are def2-TZVPD single points by PySCF 2.15.1, in SMD water unless another continuum is named, on B3LYP-D4's structures, which a learned potential proposed, and with B3LYP-D4's vibrations. Any CCSD(T) is Psi4 1.11's DLPNO, with MP2's correction to the basis limit and ωB97M-V's solvation. The separate reactants are the cluster alone, and the etchant with its waters, each at 1 mol/L but for water, which is pure. Every method's barrier is along the path whose top is the lowest found by ωB97M-V, though it may start from a minimum beside that path, and every method's highest free energy is on that same path, which needn't be the lowest by the other methods. These calculations missed their check against measurements. ωB97M-V's barriers are 13 kJ/mol (17%) off on average for molecules in water, and order 49 of 53 clearly different pairs rightly, but its differences are about as far off as the measured ones are large. Against films' etch rates it's 27 kJ/mol (30%) off for Si, Ge and their compounds, and 44 (54%) too low for metals' oxides. It orders only 24 of 35 clear pairs of films rightly, and wrongly makes nitride faster than silica in dilute HF, and Ge slower than Si in H₂O₂."], "members": [{"member": "Si(OH)₃–CH₃", "note": "Associative.", "ωB97M-V": 207.9, "PBE0-D3(BJ)": 201.1, "r²SCAN-D4": 185.5, "LC-ωPBE-D3(BJ)": 207.9, "CCSD(T)": 220.0, "ωB97M-V in C-PCM": 214.1}, {"member": "Si(OH)₂F–CH₃", "note": "Direct.", "ωB97M-V": 185.7, "PBE0-D3(BJ)": 178.1, "r²SCAN-D4": 163.1, "LC-ωPBE-D3(BJ)": 184.3, "CCSD(T)": 197.8, "ωB97M-V in C-PCM": 190.6}, {"member": "Si(OH)F₂–CH₃", "note": "Associative.", "ωB97M-V": 164.6, "PBE0-D3(BJ)": 159.9, "r²SCAN-D4": 145.6, "LC-ωPBE-D3(BJ)": 162.3, "CCSD(T)": 177.2, "ωB97M-V in C-PCM": 174.2}, {"member": "SiF₃–CH₃", "note": "Associative.", "ωB97M-V": 152.8, "PBE0-D3(BJ)": 147.9, "r²SCAN-D4": 134.0, "LC-ωPBE-D3(BJ)": 149.2, "CCSD(T)": 166.3, "ωB97M-V in C-PCM": 161.5}], "agreement": {"margin": 4.0, "all methods": {"on_each_member's_sign": {"agree": 4, "disagree": 0}, "on_each_pair's_order": {"agree": 6, "disagree": 0}}, "PBE0-D3(BJ) against ωB97M-V": {"on_each_member's_sign": {"agree": 4, "disagree": 0}, "on_each_pair's_order": {"agree": 6, "disagree": 0}, "mean_difference": -6.0, "mean_absolute_difference_as_percent_of_the_mean_size": 3.4, "mean_absolute_difference_in_changes_between_members_as_percent_of_their_mean_size": 5.7}, "r²SCAN-D4 against ωB97M-V": {"on_each_member's_sign": {"agree": 4, "disagree": 0}, "on_each_pair's_order": {"agree": 6, "disagree": 0}, "mean_difference": -20.7, "mean_absolute_difference_as_percent_of_the_mean_size": 11.6, "mean_absolute_difference_in_changes_between_members_as_percent_of_their_mean_size": 7.9}, "LC-ωPBE-D3(BJ) against ωB97M-V": {"on_each_member's_sign": {"agree": 4, "disagree": 0}, "on_each_pair's_order": {"agree": 6, "disagree": 0}, "mean_difference": -1.82, "mean_absolute_difference_as_percent_of_the_mean_size": 1.0, "mean_absolute_difference_in_changes_between_members_as_percent_of_their_mean_size": 6.3}, "CCSD(T) against ωB97M-V": {"on_each_member's_sign": {"agree": 4, "disagree": 0}, "on_each_pair's_order": {"agree": 6, "disagree": 0}, "mean_difference": 12.6, "mean_absolute_difference_as_percent_of_the_mean_size": 7.1, "mean_absolute_difference_in_changes_between_members_as_percent_of_their_mean_size": 2.5}, "ωB97M-V in C-PCM against ωB97M-V": {"on_each_member's_sign": {"agree": 4, "disagree": 0}, "on_each_pair's_order": {"agree": 6, "disagree": 0}, "mean_difference": 7.35, "mean_absolute_difference_as_percent_of_the_mean_size": 4.1, "mean_absolute_difference_in_changes_between_members_as_percent_of_their_mean_size": 8.9}}}, {"quantity": "the path's highest free energy above the separate reactants at 25 °C, in kJ/mol", "methods_and_checks": ["Each cluster is a free molecule, whose name gives the bond that breaks after a dash, or as atoms 1 and 2 of its SMILES, and one step's rate isn't a film's etch rate. The functionals' values are def2-TZVPD single points by PySCF 2.15.1, in SMD water unless another continuum is named, on B3LYP-D4's structures, which a learned potential proposed, and with B3LYP-D4's vibrations. Any CCSD(T) is Psi4 1.11's DLPNO, with MP2's correction to the basis limit and ωB97M-V's solvation. The separate reactants are the cluster alone, and the etchant with its waters, each at 1 mol/L but for water, which is pure. Every method's barrier is along the path whose top is the lowest found by ωB97M-V, though it may start from a minimum beside that path, and every method's highest free energy is on that same path, which needn't be the lowest by the other methods. These calculations missed their check against measurements. ωB97M-V's barriers are 13 kJ/mol (17%) off on average for molecules in water, and order 49 of 53 clearly different pairs rightly, but its differences are about as far off as the measured ones are large. Against films' etch rates it's 27 kJ/mol (30%) off for Si, Ge and their compounds, and 44 (54%) too low for metals' oxides. It orders only 24 of 35 clear pairs of films rightly, and wrongly makes nitride faster than silica in dilute HF, and Ge slower than Si in H₂O₂."], "members": [{"member": "Si(OH)₃–CH₃", "ωB97M-V": 207.9, "PBE0-D3(BJ)": 201.1, "r²SCAN-D4": 185.5, "LC-ωPBE-D3(BJ)": 207.9, "CCSD(T)": 220.0, "ωB97M-V in C-PCM": 214.1}, {"member": "Si(OH)₂F–CH₃", "ωB97M-V": 185.7, "PBE0-D3(BJ)": 178.1, "r²SCAN-D4": 163.1, "LC-ωPBE-D3(BJ)": 184.3, "CCSD(T)": 197.8, "ωB97M-V in C-PCM": 190.6}, {"member": "Si(OH)F₂–CH₃", "ωB97M-V": 164.6, "PBE0-D3(BJ)": 159.9, "r²SCAN-D4": 145.6, "LC-ωPBE-D3(BJ)": 162.3, "CCSD(T)": 177.2, "ωB97M-V in C-PCM": 174.2}, {"member": "SiF₃–CH₃", "ωB97M-V": 152.8, "PBE0-D3(BJ)": 147.9, "r²SCAN-D4": 134.0, "LC-ωPBE-D3(BJ)": 149.2, "CCSD(T)": 166.3, "ωB97M-V in C-PCM": 161.5}], "agreement": {"margin": 4.0, "all methods": {"on_each_member's_sign": {"agree": 4, "disagree": 0}, "on_each_pair's_order": {"agree": 6, "disagree": 0}}, "PBE0-D3(BJ) against ωB97M-V": {"on_each_member's_sign": {"agree": 4, "disagree": 0}, "on_each_pair's_order": {"agree": 6, "disagree": 0}, "mean_difference": -6.0, "mean_absolute_difference_as_percent_of_the_mean_size": 3.4, "mean_absolute_difference_in_changes_between_members_as_percent_of_their_mean_size": 5.7}, "r²SCAN-D4 against ωB97M-V": {"on_each_member's_sign": {"agree": 4, "disagree": 0}, "on_each_pair's_order": {"agree": 6, "disagree": 0}, "mean_difference": -20.7, "mean_absolute_difference_as_percent_of_the_mean_size": 11.6, "mean_absolute_difference_in_changes_between_members_as_percent_of_their_mean_size": 7.9}, "LC-ωPBE-D3(BJ) against ωB97M-V": {"on_each_member's_sign": {"agree": 4, "disagree": 0}, "on_each_pair's_order": {"agree": 6, "disagree": 0}, "mean_difference": -1.82, "mean_absolute_difference_as_percent_of_the_mean_size": 1.0, "mean_absolute_difference_in_changes_between_members_as_percent_of_their_mean_size": 6.3}, "CCSD(T) against ωB97M-V": {"on_each_member's_sign": {"agree": 4, "disagree": 0}, "on_each_pair's_order": {"agree": 6, "disagree": 0}, "mean_difference": 12.6, "mean_absolute_difference_as_percent_of_the_mean_size": 7.1, "mean_absolute_difference_in_changes_between_members_as_percent_of_their_mean_size": 2.5}, "ωB97M-V in C-PCM against ωB97M-V": {"on_each_member's_sign": {"agree": 4, "disagree": 0}, "on_each_pair's_order": {"agree": 6, "disagree": 0}, "mean_difference": 7.35, "mean_absolute_difference_as_percent_of_the_mean_size": 4.1, "mean_absolute_difference_in_changes_between_members_as_percent_of_their_mean_size": 8.9}}}, {"quantity": "the free energy of the whole reaction with the neutral reagent, between separate molecules with no explicit water at 25 °C, in kJ/mol", "methods_and_checks": ["Each cluster is a free molecule, whose name gives the bond that breaks after a dash, or as atoms 1 and 2 of its SMILES, and one step's rate isn't a film's etch rate. The functionals' values are def2-TZVPD single points by PySCF 2.15.1, in SMD water unless another continuum is named, on B3LYP-D4's structures, which a learned potential proposed, and with B3LYP-D4's vibrations. Any CCSD(T) is Psi4 1.11's DLPNO, with MP2's correction to the basis limit and ωB97M-V's solvation. The separate reactants are the cluster alone, and the etchant with its waters, each at 1 mol/L but for water, which is pure.", "Against eight measured equilibria, ωB97M-V's net reactions are 28 kJ/mol (109%) too favourable for the four in which HF replaces a borate's OH, and 6 (47%) off on average for the rest."], "members": [{"member": "Si(OH)₃–CH₃", "ωB97M-V": -99.2, "PBE0-D3(BJ)": -93.7, "r²SCAN-D4": -103.7, "LC-ωPBE-D3(BJ)": -94.5, "CCSD(T)": -100.1, "ωB97M-V in C-PCM": -107.6}, {"member": "Si(OH)₂F–CH₃", "ωB97M-V": -93.9, "PBE0-D3(BJ)": -88.8, "r²SCAN-D4": -99.0, "LC-ωPBE-D3(BJ)": -89.0, "CCSD(T)": -96.0, "ωB97M-V in C-PCM": -102.4}, {"member": "Si(OH)F₂–CH₃", "ωB97M-V": -88.0, "PBE0-D3(BJ)": -82.9, "r²SCAN-D4": -93.2, "LC-ωPBE-D3(BJ)": -83.0, "CCSD(T)": -90.8, "ωB97M-V in C-PCM": -96.9}, {"member": "SiF₃–CH₃", "ωB97M-V": -81.3, "PBE0-D3(BJ)": -76.2, "r²SCAN-D4": -86.6, "LC-ωPBE-D3(BJ)": -76.2, "CCSD(T)": -84.9, "ωB97M-V in C-PCM": -90.8}], "agreement": {"margin": 4.0, "all methods": {"on_each_member's_sign": {"agree": 4, "disagree": 0}, "on_each_pair's_order": {"agree": 6, "disagree": 0}}, "PBE0-D3(BJ) against ωB97M-V": {"on_each_member's_sign": {"agree": 4, "disagree": 0}, "on_each_pair's_order": {"agree": 6, "disagree": 0}, "mean_difference": 5.2, "mean_absolute_difference_as_percent_of_the_mean_size": 5.7, "mean_absolute_difference_in_changes_between_members_as_percent_of_their_mean_size": 2.0}, "r²SCAN-D4 against ωB97M-V": {"on_each_member's_sign": {"agree": 4, "disagree": 0}, "on_each_pair's_order": {"agree": 6, "disagree": 0}, "mean_difference": -5.02, "mean_absolute_difference_as_percent_of_the_mean_size": 5.5, "mean_absolute_difference_in_changes_between_members_as_percent_of_their_mean_size": 4.2}, "LC-ωPBE-D3(BJ) against ωB97M-V": {"on_each_member's_sign": {"agree": 4, "disagree": 0}, "on_each_pair's_order": {"agree": 6, "disagree": 0}, "mean_difference": 4.93, "mean_absolute_difference_as_percent_of_the_mean_size": 5.4, "mean_absolute_difference_in_changes_between_members_as_percent_of_their_mean_size": 2.2}, "CCSD(T) against ωB97M-V": {"on_each_member's_sign": {"agree": 4, "disagree": 0}, "on_each_pair's_order": {"agree": 6, "disagree": 0}, "mean_difference": -2.35, "mean_absolute_difference_as_percent_of_the_mean_size": 2.6, "mean_absolute_difference_in_changes_between_members_as_percent_of_their_mean_size": 14.8}, "ωB97M-V in C-PCM against ωB97M-V": {"on_each_member's_sign": {"agree": 4, "disagree": 0}, "on_each_pair's_order": {"agree": 6, "disagree": 0}, "mean_difference": -8.82, "mean_absolute_difference_as_percent_of_the_mean_size": 9.7, "mean_absolute_difference_in_changes_between_members_as_percent_of_their_mean_size": 6.2}}}]}